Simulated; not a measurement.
{"formula": "CuCrHfS4", "space_group": "Imma", "property": "magnetocrystalline anisotropy and orbital moments", "method": {"name": "r²SCAN with spin–orbit coupling, in the projected form, by second variation, without the spins' canting", "program": "dft", "known_error": "On insulators with first-row d³ or high-spin d⁵ ions in our tests, it missed the measured anisotropy by up to 0.35 meV per magnetic atom. On eight of those in the DFT code, second variation missed by up to 0.13 meV, which was half of that crystal's measured value, and gave the wrong sign for one with a tiny anisotropy. r²SCAN has no unique form for spins that can tilt. On 60 random magnets with small cells, in the DFT code but with older PAW data and coarser k-meshes, the spin–orbit part in its multicollinear form, which we trust less, differed from the projected form's by a median of 21%, and had the other sign for 6."}, "notes": ["The anisotropy is for 0 K, and includes the dipolar energy. We haven't tested the orbital moments against measurements.", "An element's sites are numbered as they come in the structure.", "The remaining notes are on the crystal's structure and ground state.", "r²SCAN can choose the wrong magnetic order, or give one to a crystal that really has none."], "caution": "Some of these results are doubtful; see the notes after them.", "structure": {"cell": {"a": 7.184, "b": 7.208, "c": 10.077}, "sites": [["Cu", "4e", 0, 0.25, 0.6302], ["Cr", "4c", 0.25, 0.25, 0.25], ["Hf", "4a", 0, 0, 0], ["S", "8h", 0, 0.0201, 0.2507], ["S", "8i", 0.2473, 0.25, 0.0075]], "relaxed_in": "r²SCAN", "starting_structure": "a calculated one from the Materials Project"}, "values": {"anisotropy_constant_MJ_per_m3": 0.041, "anisotropy_energy_meV_per_magnetic_atom": 0.034, "easy_axis": "a", "hard_axis": "c", "direction_is_clear_of_the_known_error": false, "orbital_moments_μB": {"spins along a": {"Cr": -0.017}, "spins along b": {"Cr": -0.018}}}, "ground_state": {"method": "r²SCAN", "program": "dft", "energy_above_hull_meV_per_atom": 0, "magnetic_order": "antiferromagnetic"}, "notes_on_the_results": {"notes": ["In the calculated order, spins are parallel out to 3.59 Å, and opposed in all of the Cr–Cr pairs at 6.19 Å and in all at 7.16 Å. The real crystal's pattern can be another.", "Spin–orbit coupling is added to the collinear state by second variation. In r²SCAN the spin moments within atomic spheres are Cr ±2.75, S1 ±0.04 μB. Without spin–orbit coupling, and on a rough k-mesh, the gap is about 0.5 eV.", "The easiest direction comes out as a. Spins along b cost 0.0337 meV per magnetic atom more, and along c, the hardest, 0.0507. The barrier between the first two is K = 0.041 MJ/m³. K is less than semilocal functionals usually miss by in an insulator, so which direction is easier isn't settled.", "In meV per magnetic atom, the energy along b less that along a is made of +0.0035 from spin–orbit coupling in second variation and +0.0302 from the dipolar fields between the atoms (without a sample's shape). Half the change in each element's spin–orbit energy is Cu +0.0074, Cr +0.0175, Hf −0.0180, S −0.0032. That splits what two elements cause together equally between them, and would add up to the first part if second order were exact.", "Orbital moments are means over a site's atoms, projected on orthogonalised (Löwdin) atomic orbitals, in second variation, and positive where parallel to the atom's spin.", "The elements' parts nearly cancel, so second variation may be far off a self-consistent result.", "The dipolar part is summed over the spin density of the run without spin–orbit coupling. It leaves out each atom's field on itself, taking an atom to be all the points that lie nearest to it. With touching spheres as the atoms, it would be +0.0290 meV per magnetic atom, in place of +0.0302.", "In its projected form, r²SCAN sees the spin density only along the direction that is being tested, so a tilt of the spins away from that direction has no exchange field. Symmetry lets the spins cant when they lie along some of these directions. The projected form leaves out the energy of that canting, which can exceed the whole anisotropy, and reverse its sign. Second variation in the multicollinear form, which includes canting but can also give an ion a false anisotropy, above all one of spin ½, would make the whole energy along b less that along a +0.0303 meV per magnetic atom, in place of +0.0337.", "The finest k-mesh has 256 points, with a smearing of 0.05 eV. The directions are compared by their free energies at that smearing. The PAW data and the cutoff, of 528 eV, are the defaults of the DFT code.", "The remaining notes are on the crystal's structure and ground state.", "The crystal's relaxation began in space group Ima2 with 14 atoms in the primitive cell, and ended within 0.03 Å of the higher symmetry of space group Imma.", "Without a U, the gap in r²SCAN of a compound with moments on an open d shell can be several times too narrow."]}, "run_times": {"this_property": ["r²SCAN single point (28 atoms, 32 k-points, spin-polarised): 95 s on 8 vCPUs (Intel Xeon).", "NumPy and SciPy, dipolar sum over the spin density: 30 s on 8 vCPUs (Intel Xeon).", "r²SCAN single point with force-theorem magnetic anisotropy, continued from the converged state, 3 runs (28 atoms, 32 k-points, spin-polarised): from 1.9 min to 6.6 min (256-point k-mesh for the non-self-consistent bands) on 8 vCPUs (Intel Xeon), summing to 14 min.", "Together these used 2.1 vCPU-hours."]}}